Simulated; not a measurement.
{"film": "amorphous Ga₂O₃", "defect": "an oxygen vacancy", "method": "Plane-wave PAW DFT in VASP 6.6.1, with the potentials In_d, Ga_d_GW, Zn, O and H, at 450 eV, in a periodic amorphous cell of about 72 metal atoms, made self-consistent at the one k-point (¼, ¼, ¼). Each run begins with a rough one in PBEsol, which in a charged cell gives a BRMIX warning, as it starts from neutral atoms. Every run is a single point at a structure that r²SCAN relaxed in our DFT code, in a cell that a learned potential had quenched. A defect's structure is a minimum from a search about one site. It needn't be the lowest there, nor its charge the stable one. The cell has one defect for about 100 O, and a uniform background cancels any charge. Its O are matched to the perfect film's by the least movement, which also names any vacant site, and a distance from the defect is from the nearest of that site and its H. r²SCAN and LAK are meta-GGAs, and HSE06 is a screened hybrid. A quadrupole coupling, as NMR sees it, is C_Q = eQV_zz/h, where V_zz is the largest principal value in size of the electric field gradient at the nucleus, with the atoms at rest and no spin. η is that tensor's asymmetry, from 0 to 1, and near 1 the sign of C_Q means little. Q is 2.85783 for ²H, −25.58 for ¹⁷O, 772 for ¹¹⁵In, 107 for ⁷¹Ga and 122 for ⁶⁷Zn, in mb (Pyykkö, Mol. Phys. 116, 1328, 2018), the last good to 8%. The cores are frozen, so their polarisation is left out. The atoms described are any H, any hydroxyl's O, the nearest metal to any H on metal and, where electrons are trapped, the nearby metal or pair of metals whose spheres gain most s electrons in r²SCAN. Beside an H, those must also match the metals that hold the electrons in our DFT code. If that leaves no O or no metal, the most changed one is added, which is that within 4 Å whose 1s level the defect moves most, up or down. In, Ga and Zn count as bonded to O within 2.65, 2.35 and 2.5 Å, and to H within 2.45, 2.2 and 2.25, and H to O within 1.3.", "film's_making": "The film is modelled by 8 cubic, periodic and stoichiometric cells of 180 atoms, with no surface and no hydrogen of their own. A learned potential cooled each from a melt, at 10 K/ps from 1,900 to 700 K, at no pressure. r²SCAN relaxed the cells to zero pressure, though a cube keeps a shear stress of about 1 GPa, and aged them: it put a vacancy (neutral, and +2) or a proton at each O, or a hydride beside each metal atom, relaxed, undid that and relaxed again, and kept any form that was over 0.04 eV lower with no O–O or metal–metal bond. A wider search can still find lower ones. A sputtered or ALD film isn't made so, and its structure may differ.", "known_errors": "Against PySCF's r²SCAN with all electrons in 11 small molecules, the gradients at In, Ga and Zn were on average 10 to 12% too small with the usual potentials, and 2 to 4% with semicore ones, which free the next s and p shells. With either they were about 4% too small at O, and 3% too large at H. In four cells of amorphous InGaZnO₄, semicore potentials raised In's by 10%, Ga's by 9% and Zn's by 4%. No value here is corrected for that. In five defects' cells with the usual potentials, a cutoff of 600 eV or four k-points moved an element's in r²SCAN by under 1% on average. No larger cell was tried, and no second code has repeated a film.", "lab_check": "Against seven measured couplings of Zn, Ga and O in crystalline oxides and hydroxides, r²SCAN's median miss was 20%, which misses our bar of 15%, LAK's 20% and HSE06's 18%. r²SCAN's were 20 to 26% too small at three Ga, 43% at the one Zn, and up to 17% too large at three O. With semicore potentials, which we tried afterwards, its median miss was 18%. We found none at In or H, or in a film.", "series": "Quadrupole couplings: oxygen vacancies in amorphous Ga₂O₃", "cell": {"name": "cell 4, site 168", "atoms_with_no_defect": "Ga72 O108", "side_Å": 12.82, "film's_density_g/cm³": 5.26}, "charge": "+2", "metals_about_the_vacant_site_in_the_perfect_film": "Ga3", "atoms_within_4_Å_of_the_defect_or_described_below,_by_their_numbers_in_this_cell,_xyz_in_Å": "the vacant site: 0.00 0.00 0.00; O 162: 1.37 -1.09 1.61; Ga 68: 1.73 0.74 1.46; O 101: 1.78 1.57 -0.20; Ga 33: -2.19 -0.10 1.08; O 172: -2.84 0.31 -0.66; Ga 37: 1.15 -1.47 -2.29; O 175: 2.62 -0.85 -1.19; O 86: 0.84 -2.76 -0.88; O 169: -1.29 -0.94 2.68; Ga 35: 1.13 -2.81 1.00; O 103: 0.75 0.97 3.02; O 97: -2.64 -1.81 0.64; O 146: -0.59 -1.63 -2.96; Ga 5: 0.57 -0.95 3.35; Ga 11: 3.13 0.94 -1.34; O 168: -1.40 1.06 -3.14; O 113: 0.55 3.22 1.63; O 90: -2.62 1.26 2.25; Ga 27: -2.13 -0.64 -2.94; O 115: 1.48 -0.05 -3.41; O 73: -2.44 2.91 0.02; Ga 36: 1.64 3.45 0.21", "about_this_form": ["The film doesn't go back once this defect is undone, so its changes include a lasting rearrangement."], "nuclei": [{"nucleus": "¹⁷O of atom 101", "is": "the most changed O within 4 Å", "neighbours_(and_how_many_O_each_metal_has)": "Ga at 1.85 Å (4 O), Ga at 1.88 Å (4 O), Ga at 1.92 Å (4 O)", "from_the_defect_Å": 2.38, "in_the_perfect_film": "Ga at 1.85 Å (4 O), Ga at 1.87 Å (5 O), Ga at 1.90 Å (5 O)", "moved_from_there_Å": 0.26, "in_the_perfect_film_in_r²SCAN": {"C_Q_MHz": 6.04, "η": 0.23}, "C_Q_MHz": {"r²SCAN": 4.99, "LAK": 4.67, "HSE06": 5.14}, "η": {"r²SCAN": 0.59, "LAK": 0.65, "HSE06": 0.57}}, {"nucleus": "⁷¹Ga of atom 33", "is": "the most changed metal within 4 Å", "neighbours": "O at 1.82, 1.84, 1.89 and 2.02 Å; nearest metal Ga at 2.77 Å", "from_the_defect_Å": 2.45, "in_the_perfect_film": "O at 1.82, 1.83, 1.88 and 2.00 Å; nearest metal Ga at 2.93 Å", "moved_from_there_Å": 0.66, "in_the_perfect_film_in_r²SCAN": {"C_Q_MHz": 25.8, "η": 0.5}, "C_Q_MHz": {"r²SCAN": 48.7, "LAK": 48.6, "HSE06": 50.6}, "η": {"r²SCAN": 0.49, "LAK": 0.5, "HSE06": 0.5}}], "other_atoms_within_4_Å": {"columns": "the atom (and its neighbours), its distance from the defect in Å, C_Q in MHz in the perfect film in r²SCAN, the same here in r²SCAN, LAK and HSE06, and η here in r²SCAN", "rows": ["O 162 (Ga3) 2.37 5.79 5.45 5.02 5.69 0.85", "Ga 68 (4 O, was 5 O) 2.38 -19.3 22.0 21.9 22.7 0.96", "O 172 (Ga3, was Ga4) 2.93 2.83 -3.67 -3.57 -3.74 0.55", "Ga 37 (5 O) 2.96 16.3 37.8 37.9 38.8 0.17", "O 175 (Ga3) 3.00 4.31 4.74 4.47 4.87 0.39", "O 86 (Ga3) 3.01 4.85 4.97 4.69 5.13 0.28", "O 169 (Ga3) 3.12 4.82 3.63 3.48 3.75 0.58", "Ga 35 (4 O) 3.18 15.1 17.0 17.0 17.5 0.65", "O 103 (Ga3) 3.25 5.84 5.55 5.23 5.71 0.41", "O 97 (Ga3) 3.26 4.88 4.25 3.83 4.50 0.73", "O 146 (Ga3) 3.43 6.26 6.05 5.76 6.17 0.47", "Ga 5 (5 O) 3.53 -26.2 -21.0 -21.1 -21.6 0.81", "Ga 11 (4 O) 3.53 13.4 14.2 14.2 14.6 0.81", "O 168 (Ga3) 3.60 5.86 5.97 5.60 6.11 0.41", "O 113 (Ga3) 3.65 -5.31 4.48 4.15 4.64 0.68", "O 90 (Ga3) 3.67 6.21 5.43 5.04 5.67 0.82", "Ga 27 (4 O, was 5 O) 3.69 -20.8 -20.7 -20.9 -21.5 0.89", "O 115 (Ga3) 3.72 5.65 5.34 5.01 5.51 0.75", "O 73 (Ga3) 3.80 6.16 5.60 5.26 5.73 0.19", "Ga 36 (4 O, was 5 O) 3.82 14.5 18.1 18.4 18.8 0.83"]}, "run_times": ["r²SCAN ground state, with core levels and field gradients, in VASP, 2 runs (179 to 180 atoms): 483 to 773 s each on 16 vCPUs (AMD EPYC, Intel Xeon).", "LAK ground state, with core levels and field gradients, in VASP (179 atoms): 634 s on 16 vCPUs (AMD EPYC).", "HSE06 ground state, with core levels and field gradients, in VASP (179 atoms): 3,443 s on 16 vCPUs (AMD EPYC)."]}